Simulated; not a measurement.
{"formula": "Pb2TcBr8", "space_group": "C2/m", "property": "orbital make-up of the electronic states", "method": {"name": "r²SCAN+rVV10, with Löwdin's projections of the states", "program": "our DFT code", "known_error": "In our tests on 61 crystals, our DFT code and VASP agreed within 0.05 eV on a centre and 1 point on a share nine times in ten, but another choice of orbitals often changes a share by 10 to 60% of itself, and typically moves a centre by 0.1 eV, or by 0.3 for an early metal's d and 0.7 for a metal's p."}, "notes": ["Our DFT code projects the states on free atoms' orbitals, made orthogonal by Löwdin's method, and our own script averages over energy, so counts and shares are approximate.", "A shell's centre is the mean energy of the middle 80% of its filled states, over all its element's atoms, and its marks are the means around their 10% and 90% points. Its count includes its share of the bonds, so a formally empty shell has one too.", "Energies are from the valence-band top, and states are counted down to −12 eV, or −17 for Pb 6s, Pb 6p and Br 4p. A shell may have gaps between its marks, so its centre is a mean and needn't be a level. Weight in a distant band can pull a mark far out, and the centre too.", "The shares of the highest filled and the lowest empty state are means over any states that are degenerate with them. Those within 0.3 eV can differ, since a flatter band nearby can outweigh that state.", "The rest of the states lies in shells that aren't named, such as most elements' outer s, or in no orbital, as between the atoms. Most metals' empty p shells aren't projected on, so their neighbours' counts and shares take in part of that weight.", "These states are calculated without spin–orbit coupling, which would split Br 4p and Pb 6p.", "The remaining notes are on the crystal's structure and ground state.", "Without a U, the gap in r²SCAN+rVV10 of a compound with moments on an open d shell can be several times too narrow.", "r²SCAN+rVV10 can choose the wrong magnetic order, or give one to a crystal that really has none."], "values": {"filled_shells": {"Pb 6s": {"electrons_per_atom": 2.0, "centre_eV": -6.61, "lower_mark_eV": -8.1, "upper_mark_eV": -0.8}, "Pb 6p": {"electrons_per_atom": 1.4, "centre_eV": null, "lower_mark_eV": null, "upper_mark_eV": -1.4}, "Tc 4d": {"electrons_per_atom": 5.3, "centre_eV": -2.87, "lower_mark_eV": -4.1, "upper_mark_eV": -0.4}, "Br 4p": {"electrons_per_atom": 5.3, "centre_eV": -1.98, "lower_mark_eV": -3.9, "upper_mark_eV": -0.6}}, "shares_within_0.3_eV_of_the_valence_band_top_percent": {"Br 4p": 73, "Tc 4d": 14, "Pb 6s": 12, "Pb 6p": 1, "the rest": 1}, "shares_within_0.3_eV_of_the_conduction_band_bottom_percent": {"Tc 4d": 75, "Br 4p": 20, "Pb 6p": 2, "Pb 6s": 1, "the rest": 2}, "shares_of_the_highest_filled_state_percent": {"Br 4p": 71, "Tc 4d": 17, "Pb 6s": 11, "Pb 6p": 1, "the rest": 1}, "shares_of_the_lowest_empty_state_percent": {"Tc 4d": 76, "Br 4p": 17, "Pb 6p": 3, "Pb 6s": 1, "the rest": 3}}, "structure": {"cell": {"a": 11.995, "b": 8.057, "c": 7.568, "beta": 88.96}, "sites": [["Pb", "4h", 0, -0.248, 0.5], ["Tc", "2a", 0, 0, 0], ["Br", "4i", 0.1392, 0, 0.745], ["Br", "4i", 0.3491, 0, 0.3874], ["Br", "8j", 0.1149, 0.2237, 0.1424]], "relaxed_in": "r²SCAN+rVV10", "starting_structure": "a calculated one from the Alexandria database"}, "ground_state": {"method": "r²SCAN+rVV10", "program": "our DFT code", "energy_above_hull_meV_per_atom": 31, "magnetic_order": "antiferromagnetic"}, "notes_on_the_results": {"notes": ["Part of Pb 6p lies far down, among the s bands, which pull its lower mark down to −14.2 eV, and can pull its centre too, which comes out at −3.91 eV, so neither is given as a value."]}, "run_times": {"this_property": ["Our DFT code, r²SCAN+rVV10 single point with density of states (22 atoms, 36 k-points, 324-point k-mesh for the density of states, spin-polarised): 3.8 min on 16 vCPUs (Intel Xeon)."]}}